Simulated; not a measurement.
{"formula": "Sn2Se3", "space_group": "Pnma", "property": "effective masses", "method": {"name": "r²SCAN+rVV10 without spin–orbit coupling or phonons, as the bare bands' conductivity masses, averaged over each edge's carriers at 300 K", "program": "The DFT code and BoltzTraP2 26.3.1", "known_error": "In our tests against HSE06 with spin–orbit coupling, r²SCAN's mean masses were 8% off for the electrons of 12 semiconductors and 13% off for the holes of nine, which were mostly too light."}, "notes": ["A carrier's mass is the harmonic mean over directions.", "The distance to the next band is the least at one k-point, among the states within 0.1 eV of the edge.", "Spin–orbit coupling on its heavy atoms can change the masses markedly.", "Coordinates of k are in the reciprocal axes of the conventional cell."], "caution": "The crystal's structure or ground state is in some doubt; see the notes after the results.", "structure": {"cell": {"a": 13.874, "b": 3.88, "c": 10.374}, "sites": [["Sn", "4c", 0.041, 0.25, 0.1549], ["Sn", "4c", 0.3463, 0.25, 0.9415], ["Se", "4c", 0.026, 0.25, 0.6835], ["Se", "4c", 0.2111, 0.25, 0.2705], ["Se", "4c", 0.3842, 0.25, 0.4943]], "relaxed_in": "r²SCAN+rVV10", "starting_structure": "a calculated one from the Alexandria database"}, "values": {"electron_mass_mₑ": 0.6, "electron_masses_by_direction_mₑ": {"along c": 0.55, "along a": 0.59, "along b": 0.68}, "electron_density_of_states_mass_mₑ": 0.9, "effective_density_of_conduction_states_at_300_K_per_cm3": 2.1e+19, "conduction_bottom_at": "near k = (0, 0.37, 0)", "distance_to_the_next_conduction_band_eV": 0.14, "hole_mass_mₑ": 0.93, "hole_masses_by_direction_mₑ": {"along a": 0.83, "along c": 0.99, "along b": 1.0}, "hole_density_of_states_mass_mₑ": 2.1, "effective_density_of_valence_states_at_300_K_per_cm3": 7.6e+19, "valence_top_at": "near k = (0, 0.13, 0)", "distance_to_the_next_valence_band_eV": 0.12}, "ground_state": {"method": "r²SCAN+rVV10", "program": "dft", "energy_above_hull_meV_per_atom": 32, "magnetic_order": "none"}, "notes_on_the_results": {"notes": ["The remaining notes are on the crystal's structure and ground state.", "Another structure of this formula, one built by analogy with a form of Sn₂S₃, in space group Pnma too but with its atoms arranged differently, lies 26 meV per atom below the crystal.", "At its size, the gap in r²SCAN+rVV10 is typically 20 to 40% too narrow, by our tests, and can be under half the real one."]}, "run_times": {"this_property": ["r²SCAN+rVV10 single point with band energies, 7 runs (20 atoms, 48 k-points): from 12 s (bands at 2 k-points) to 74 s (bands at 320 k-points) on 16 vCPUs (AMD EPYC), summing to 5.2 min.", "BoltzTraP2, band interpolation and Boltzmann transport (20 atoms, 8 bands, 633 irreducible k-points): 9 s on 4 vCPUs (Intel Xeon).", "Together these used 83 vCPU-minutes."]}}